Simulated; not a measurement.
{"formula": "Re4Si7", "space_group": "Cm", "property": "the gap and the moments in HISS, a hybrid with two range separations", "method": {"name": "a middle-range hybrid, starting from the crystal as relaxed in r²SCAN", "program": "dft", "run_in": "HISS", "in_general": "HISS has exact exchange only at middle range (Lucero et al., 2012). Spin–orbit coupling and zero-point motion are left out. Allowing for those, in our tests it usually beat HSE06 in main-group semiconductors above 1.5 eV (tetrahedral ones mostly within 0.3), copper and silver halides, and wide-gap ionic crystals, though there it stays too narrow. Narrower gaps were too wide, and transition-metal oxides' by up to 3 eV. The DFT code gives the levels and the moments, and our own scripts find the band edges among them.", "caveats": ["The authors of HISS fitted its three parameters partly to the band gaps of a small set of solids, and this crystal may have been among them.", "The semiconductor called ReSi₂ lacks an eighth of that Si. This is Re₄Si₇, with those vacancies ordered."]}, "notes": ["The DFT code calculated the crystal as relaxed in r²SCAN, with no atom moved, in HISS, which has exact exchange only at middle range, on PBE: at most 36%, where two electrons are 0.8 Å apart, and none where they meet or are far apart."], "structure": {"cell": {"a": 23.149, "b": 3.141, "c": 8.287, "beta": 92.82}, "sites": [["Re", "2a", 0, 0, 0], ["Re", "2a", 0.1161, 0, 0.8585], ["Re", "2a", 0.2455, 0, 0.7395], ["Re", "2a", 0.3711, 0, 0.6078], ["Re", "2a", 0.4972, 0, 0.4774], ["Re", "2a", 0.6223, 0, 0.3676], ["Re", "2a", 0.7462, 0, 0.2566], ["Re", "2a", 0.8706, 0, 0.1137], ["Si", "2a", 0.0381, 0, 0.2838], ["Si", "2a", 0.0774, 0, 0.5743], ["Si", "2a", 0.1728, 0, 0.1298], ["Si", "2a", 0.2035, 0, 0.4497], ["Si", "2a", 0.3287, 0, 0.3127], ["Si", "2a", 0.3414, 0, 0.8926], ["Si", "2a", 0.4528, 0, 0.1852], ["Si", "2a", 0.5301, 0, 0.7793], ["Si", "2a", 0.5823, 0, 0.0718], ["Si", "2a", 0.6634, 0, 0.6761], ["Si", "2a", 0.7597, 0, 0.9702], ["Si", "2a", 0.7896, 0, 0.5454], ["Si", "2a", 0.9157, 0, 0.4161], ["Si", "2a", 0.9227, 0, 0.797]], "relaxed_in": "r²SCAN", "starting_structure": "a calculated one from the Materials Project"}, "values": {"band_gap_by_HISS_in_eV": 0.48, "excess_of_the_least_direct_gap_over_the_band_gap_by_HISS_in_eV": 0.11}, "notes_on_the_results": {"notes": ["Band gap (HISS): 0.48 eV, indirect, from the zone-boundary point k = (1, 0, 0) to a point near k = (1, 0.16, 0). The least direct gap is 0.58 eV, at the zone-boundary point k = (1, 0, 0). Here k is in the reciprocal axes of the conventional cell.", "Band gap (r²SCAN): none, as the valence and conduction bands overlap, by at least 0.03 eV. The density of states at the Fermi level, averaged over about 0.1 eV, is under 0.02 per eV per atom."]}, "run_times": {"this_calculation": ["HISS single point with band energies, 2 runs (22 atoms, 80 k-points, bands at 5 k-points): 4.2 to 5.5 min each on 32 vCPUs."]}}